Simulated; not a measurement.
{"formula": "Tl8SeI3Cl3", "space_group": "R-3m", "property": "electric field gradients and quadrupole couplings", "method": {"name": "r²SCAN+rVV10", "program": "dft", "known_error": "In our tests on 74 crystals, 83 quadrupole couplings of various elements lay typically 10% from the measured ones, and within 25% four times in five, though small ones can be far off."}, "notes": ["The gradients are for atoms at rest. Vzz is the tensor's principal value of largest size. A coupling is the size of eQVzz/h, for the isotope's tabulated quadrupole moment Q (Stone, IAEA, INDC(NDS)-0833, 2021). A site's number counts its element's sites in the structure's order.", "Spin–orbit coupling is left out, which can move the gradients at and beside Tl and I. In our tests it moved some heavy elements' by next to nothing, and Bi's in Bi₂Se₃ by over half.", "We haven't compared a gradient at Tl1 and Tl2 with measurement, so the known error doesn't cover it.", "The remaining notes are on the crystal's structure and ground state.", "Without spin–orbit coupling, the gap in r²SCAN+rVV10 of a halide of Tl or Pb is typically about 10% too narrow.", "With spin–orbit coupling a gap in r²SCAN+rVV10 is usually too narrow, so it needn't be nearer the real one than the gap without."], "structure": {"cell": {"a": 9.13, "c": 23.934}, "sites": [["Tl", "6c", 0, 0, 0.2596], ["Tl", "18h", 0.1632, 0.8368, 0.0716], ["Se", "3a", 0, 0, 0], ["I", "9d", 0.5, 0, 0.5], ["Cl", "9e", 0.5, 0, 0]], "relaxed_in": "r²SCAN+rVV10", "starting_structure": "a calculated one from the Alexandria database"}, "values": {"sites": {"Tl1": {"Vzz_1e21_V_per_m2": -2.04, "asymmetry": 0.0}, "Tl2": {"Vzz_1e21_V_per_m2": -10.2, "asymmetry": 0.19}, "Se": {"Vzz_1e21_V_per_m2": -1.82, "asymmetry": 0.0}, "I": {"Vzz_1e21_V_per_m2": 9.22, "asymmetry": 0.16, "isotope": "127I", "quadrupole_coupling_size_MHz": 153, "highest_NQR_line_MHz": 45.7}, "Cl": {"Vzz_1e21_V_per_m2": -1.49, "asymmetry": 0.73, "Vzz_axis": "at 48° to its shortest bond (to Tl)", "isotope": "35Cl", "quadrupole_coupling_size_MHz": 2.95, "highest_NQR_line_MHz": 1.6}}}, "ground_state": {"method": "r²SCAN+rVV10", "program": "dft", "energy_above_hull_meV_per_atom": 69, "magnetic_order": "none"}, "notes_on_the_results": {"notes": ["By Löwdin's projections, Cl's p orbital along the axis of Vzz holds 1.83 electrons, and the two across it 1.80 each on average. These counts move charge from anions to cations, so they compare only between sites with like neighbours, and to about 0.03 electron. In our tests an imbalance of under 0.2 electron followed the gradient poorly."]}, "run_times": {"this_property": ["r²SCAN+rVV10 single point with electric field gradients (15 atoms, 4×4×4 k-mesh): 44 s on 4 vCPUs (Intel Xeon).", "r²SCAN+rVV10 single point (15 atoms, 4×4×4 k-mesh): 62 s on 4 vCPUs (Intel Xeon).", "Together these used 7.1 vCPU-minutes."]}}